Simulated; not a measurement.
{"formula": "MgCd3S4", "space_group": "P-43m", "property": "self-trapping of a carrier as a small polaron", "of": {"carrier": "hole"}, "method": {"name": "r²SCAN+rVV10 supercell at one k-point, searched from several distortions in PBEsol, with the carrier's self-interaction avoided by taking its energy from an orbital of the distorted, neutral cell and its forces from a run with a twentieth of it, and corrected for the cell's size", "program": "VASP 6.6.1, with our DFT code for the permittivities, and pydefect 0.10.1 for the correction", "known_error": "In 34 cases in oxides and halides, of which only three were free holes, it agreed with measurement on whether a carrier traps itself."}, "notes": ["The remaining notes are on the crystal's structure and ground state.", "The gap in r²SCAN+rVV10 is typically 20 to 30% too narrow, by our tests."], "caution": "Some of these results are doubtful; see the notes after them.", "structure": {"cell": {"a": 5.798}, "sites": [["Mg", "1a", 0, 0, 0], ["Cd", "3c", 0, 0.5, 0.5], ["S", "4e", 0.2435, 0.2435, 0.2435]], "relaxed_in": "r²SCAN+rVV10", "starting_structure": "a calculated one from the Alexandria database"}, "values": {"trapping_energy_eV": 0.0}, "ground_state": {"method": "r²SCAN+rVV10", "program": "our DFT code", "energy_above_hull_meV_per_atom": 17, "magnetic_order": "none"}, "notes_on_the_results": {"notes": ["The supercell has 48 atoms, and its images lie 10.0 Å apart. In that cell, at one mean-value k-point, away from Γ, VASP relaxed three starting distortions with PBEsol, and then with r²SCAN+rVV10 the two lowest that stayed localised. In r²SCAN+rVV10, at that k-point, the undistorted cell's highest filled orbital is 81% on S and 18% on Cd, counting only what lies within spheres about the atoms.", "No self-trapped hole was found. Held on a single S (one with 3 Cd and 1 Mg neighbours), it costs 0.26 eV more than a free hole at the valence-band top, and is on the verge of spreading out. So the trapping energy is given as 0. A large polaron, wider than the cell, isn't ruled out.", "A starting distortion around a single atom was calculated for S, and for no other element. The valence-band top is mixed with Cd's 4d levels, which r²SCAN+rVV10 puts too high. That favours a free hole, so a hole that would trap itself may have been missed."]}, "run_times": {"this_property": ["Our DFT code, r²SCAN single point, 2 runs (8 atoms): 6 s (54 k-points) and 8 s (256 k-points) on 4 vCPUs (AMD EPYC).", "Our DFT code, r²SCAN single point with band energies, 2 runs (8 atoms, 54 k-points): 7 s (bands at 2 k-points) and 9 s (bands at 19 k-points) on 4 vCPUs (AMD EPYC).", "Our DFT code, r²SCAN DFPT Γ-point phonons, permittivity and Born charges with their ground state (8 atoms, 5×5×5 k-mesh, further k-points of its own for the field's response): 25 s on 16 vCPUs (AMD EPYC).", "pydefect, finite-size charge corrections, 5 runs: 2 s each on 4 vCPUs (AMD EPYC), summing to 10 s."]}}